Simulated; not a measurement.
{"formula": "HgZr4S8", "space_group": "R-3m", "property": "orbital make-up of the electronic states", "method": {"name": "r²SCAN+rVV10, with Löwdin's projections of the states", "program": "our DFT code", "known_error": "In our tests on 61 crystals, our DFT code and VASP agreed within 0.05 eV on a centre and 1 point on a share nine times in ten, but another choice of orbitals often changes a share by 10 to 60% of itself, and typically moves a centre by 0.1 eV, or by 0.3 for an early metal's d and 0.7 for a metal's p."}, "notes": ["Our DFT code projects the states on free atoms' orbitals, made orthogonal by Löwdin's method, and our own script averages over energy, so counts and shares are approximate.", "A shell's centre is the mean energy of the middle 80% of its filled states, over all its element's atoms, and its marks are the means around their 10% and 90% points. Its count includes its share of the bonds, so a formally empty shell has one too.", "Energies are from the valence-band top, and states are counted down to −17 eV. A shell may have gaps between its marks, so its centre is a mean and needn't be a level. Weight in a distant band can pull a mark far out, and the centre too.", "The shares of the highest filled and the lowest empty state are means over any states that are degenerate with them. Those within 0.3 eV can differ, since a flatter band nearby can outweigh that state.", "These states are calculated without spin–orbit coupling, which would split Hg 5d."], "caution": "Some of these results are doubtful; see the notes after them.", "values": {"filled_shells": {"Hg 5d": {"electrons_per_atom": 10.0, "centre_eV": -5.22, "lower_mark_eV": -5.4, "upper_mark_eV": -4.7}, "Zr 4d": {"electrons_per_atom": 2.6, "centre_eV": null, "lower_mark_eV": null, "upper_mark_eV": -2.6}, "S 3p": {"electrons_per_atom": 4.6, "centre_eV": -3.49, "lower_mark_eV": -5.0, "upper_mark_eV": -2.1}}, "shares_within_0.3_eV_of_the_valence_band_top_percent": {"S 3p": 34, "Zr 4d": 12, "the rest": 54}, "shares_within_0.3_eV_of_the_conduction_band_bottom_percent": {"Zr 4d": 72, "S 3p": 20, "the rest": 9}, "shares_of_the_highest_filled_state_percent": {"S 3p": 38, "the rest": 62}, "shares_of_the_lowest_empty_state_percent": {"Zr 4d": 75, "S 3p": 18, "the rest": 7}}, "structure": {"cell": {"a": 7.339, "c": 23.946}, "sites": [["Hg", "3a", 0, 0, 0], ["Zr", "3b", 0, 0, 0.5], ["Zr", "9d", 0.5, 0, 0.5], ["S", "6c", 0, 0, 0.2272], ["S", "18h", 0.1664, 0.8336, 0.1061]], "relaxed_in": "r²SCAN+rVV10", "starting_structure": "a calculated one from the Alexandria database"}, "ground_state": {"method": "r²SCAN+rVV10", "program": "our DFT code", "energy_above_hull_meV_per_atom": 71, "magnetic_order": "none"}, "notes_on_the_results": {"notes": ["Part of Zr 4d lies far down, among the s bands, which pull its lower mark down to −11.1 eV, and can pull its centre too, which comes out at −4.53 eV, so neither is given as a value.", "The rest of the states lies in shells that aren't named, such as most elements' outer s, or in no orbital, as between the atoms. At the valence-band top it is so large that the named shells are a poor description. Most metals' empty p shells aren't projected on, so their neighbours' counts and shares take in part of that weight.", "The remaining notes are on the crystal's structure and ground state.", "The crystal's strongest bonds, judged by their lengths, formed layers before its relaxation, and now form a three-dimensional network.", "In r²SCAN+rVV10, a gap as narrow as this crystal's is often half the real one, or less."]}, "run_times": {"this_property": ["Our DFT code, r²SCAN+rVV10 single point with density of states (13 atoms, 5×5×5 k-mesh, 9×9×9 k-mesh for the density of states): 26 s on 16 vCPUs (Intel Xeon)."]}}